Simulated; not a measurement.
{"formula": "OsO4", "space_group": "C2/c", "property": "relaxed structure and ground state", "method": {"name": "SCAN", "program": "VASP 6.6.1", "in_general": "The crystal is relaxed with density functional theory in VASP, a plane-wave PAW code, using SCAN, a meta-GGA functional, with spin. DFT starts from a learned potential's guess (PET-MAD or PET-OMat) where that lies near the starting structure, and from the starting structure too where the guess goes far. A few collinear magnetic orders are tried wherever a moment survives, and the relaxation keeps the starting symmetry unless such an order lowers it. All this is at 0 K, for perfectly ordered crystals, without zero-point energy, spin–orbit coupling, a Hubbard U or long-range dispersion forces. VASP gives the energies, forces and stresses, and our own optimiser moves the atoms and the cell, with the stress corrected for the finite cutoff.", "caveats": ["An early structure has it in C2. This is the later one, in C2/c."]}, "structure": {"cell": {"a": 9.326, "b": 4.437, "c": 8.516, "beta": 116.72}, "sites": [["Os", "4e", 0, 0.2417, 0.25], ["O", "8f", 0.1159, 0.0203, 0.423], ["O", "8f", 0.1184, 0.4628, 0.1947]], "relaxed_in": "SCAN", "starting_structure": "a calculated one from the Materials Project", "before_relaxation": {"space_group": "C2/c", "cell": {"a": 9.322, "b": 4.436, "c": 8.466, "beta": 116.43}, "sites": [["Os", "4e", 0, 0.2467, 0.25], ["O", "8f", 0.1172, 0.0232, 0.4252], ["O", "8f", 0.1192, 0.47, 0.1927]]}}, "values": {"volume_Å3_per_atom": 15.74, "density_g_per_cm3": 5.36, "formation_energy_eV_per_atom": -1.04, "band_gap_eV": 3.78, "least_direct_gap_eV": 3.84, "magnetic_order": "none"}, "notes_on_the_results": {"notes": ["Relaxed OsO₄: space group C2/c, 10 atoms in the primitive cell, 15.74 Å³ per atom, 5.36 g/cm³", "Neighbours: Os has 4 O at 1.69 Å [OsO₄ tetrahedron]. O1 has 1 Os at 1.69 Å. O2 has 1 Os at 1.69 Å.", "The strongest bonds, judged by their lengths, form separate OsO₄ groups, and the shortest contact between those is O–O at 3.00 Å.", "Formation energy: −1.040 eV per atom, from hcp Os (space group P6_3/mmc) and O₂ molecules.", "Magnetism: no moments survive from a start with parallel spins.", "Band gap (SCAN): 3.78 eV, indirect, from the zone-boundary point k = (0.5, 0.5, −0.5) to the zone-boundary point k = (1, 0, 0). The least direct gap is 3.84 eV, at the zone-boundary point k = (1, 0, 0). Here k is in the reciprocal axes of the conventional cell."]}, "run_times": {"this_calculation": ["VASP, SCAN single point (10 atoms, 30 k-points, spin-polarised, light settings): 2.2 min on 4 vCPUs (AMD EPYC).", "The learned potential PET-OMat, finite-difference Hessian to precondition DFT's relaxation, 2 runs (10 atoms): 8 to 10 s each on 4 vCPUs (AMD EPYC).", "VASP, SCAN relaxation (10 atoms, 30 k-points, 10 steps): 12 min on 4 vCPUs (AMD EPYC).", "VASP, SCAN relaxation (10 atoms, 128 k-points, 4 steps): 3.7 min on 16 vCPUs (AMD EPYC).", "VASP, SCAN single point with band energies (10 atoms, 64 k-points, bands at 273 k-points): 4.8 min on 16 vCPUs (Intel Xeon).", "Together these used 3.3 vCPU-hours."]}}